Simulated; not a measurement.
{"formula": "WMoSe4", "space_group": "Cmm2", "property": "Seebeck coefficient against doping and temperature", "of": {"carriers": "holes"}, "method": {"name": "Boltzmann equation at a constant relaxation time, on r²SCAN's bands with spin–orbit coupling and without rVV10", "program": "The DFT code and BoltzTraP2 26.3.1"}, "notes": ["BoltzTraP2 interpolated the bands from 310 k-points that symmetry leaves distinct, and misses further points near the edges by about 1 meV.", "Each mass is that of one parabolic band with as many holes and the same conductivity or Seebeck coefficient. Those are of the holes alone, and count the undoped crystal's own among them.", "The values without an axis are for grains of all orientations side by side.", "While one sign of carrier conducts, the coefficient depends on how the relaxation time changes with energy, and not on its length. The second set of values has scattering in proportion to the density of states, which in doped crystals missed measurements by more, nearly always falling short, and sometimes had the wrong sign.", "Doping only moves the Fermi level in the static crystal's bands, which is crude at 10²¹ per cm³. Phonon drag and polarons are left out, and whether the crystal can be so doped or so heated isn't calculated."], "caution": "Some of these results are doubtful; see the notes after them.", "structure": {"cell": {"a": 3.311, "b": 13.329, "c": 5.713}, "sites": [["W", "2a", 0, 0, 0], ["Mo", "2b", 0, 0.5, 0.4978], ["Se", "4e", 0, 0.1247, 0.3323], ["Se", "4e", 0, 0.3756, 0.8327]], "relaxed_in": "r²SCAN+rVV10", "starting_structure": "a calculated one from the Open Quantum Materials Database"}, "values": {"net_doping_per_cm3": [1e+18, 1e+19, 1e+20, 1e+21], "seebeck_coefficient_microvolt_per_K": {"300 K": [489, 294, 125, 47], "600 K": [601, 404, 221, 86], "900 K": [577, 472, 282, 120]}, "seebeck_coefficient_with_scattering_by_density_of_states_microvolt_per_K": {"300 K": [436, 244, 81, 26], "600 K": [525, 329, 144, 41], "900 K": [544, 386, 196, 58]}, "seebeck_coefficient_by_axis_microvolt_per_K": {"a": {"300 K": [489, 294, 126, 46], "600 K": [603, 407, 224, 83], "900 K": [591, 472, 281, 113]}, "b": {"300 K": [486, 290, 118, 40], "600 K": [582, 385, 199, 79], "900 K": [533, 449, 259, 113]}, "c": {"300 K": [492, 297, 131, 51], "600 K": [616, 420, 237, 94], "900 K": [596, 490, 299, 130]}}, "conductivity_over_relaxation_time_1e18_per_ohm_m_s": {"300 K": [0.03, 0.3, 3.0, 29], "600 K": [0.03, 0.3, 3.0, 28], "900 K": [0.032, 0.29, 2.9, 26]}, "conductivity_over_relaxation_time_by_axis_1e18_per_ohm_m_s": {"a": {"300 K": [0.034, 0.34, 3.4, 36], "600 K": [0.034, 0.34, 3.5, 33], "900 K": [0.037, 0.34, 3.3, 31]}, "b": {"300 K": [0.029, 0.29, 2.8, 18], "600 K": [0.026, 0.26, 2.5, 18], "900 K": [0.026, 0.23, 2.2, 17]}, "c": {"300 K": [0.026, 0.26, 2.7, 34], "600 K": [0.028, 0.28, 2.9, 32], "900 K": [0.033, 0.3, 3.0, 31]}}, "undoped_seebeck_coefficient_microvolt_per_K": {"600 K": -125, "900 K": -71}, "undoped_seebeck_coefficient_with_scattering_by_density_of_states_microvolt_per_K": {"600 K": 280, "900 K": 241}, "undoped_seebeck_coefficient_by_axis_microvolt_per_K": {"a": {"600 K": -33, "900 K": 2}, "b": {"600 K": -234, "900 K": -174}, "c": {"600 K": -115, "900 K": -54}}, "undoped_conductivity_over_relaxation_time_1e18_per_ohm_m_s": {"600 K": 0.00023, "900 K": 0.014}, "undoped_conductivity_over_relaxation_time_by_axis_1e18_per_ohm_m_s": {"a": {"600 K": 0.00024, "900 K": 0.015}, "b": {"600 K": 0.00023, "900 K": 0.013}, "c": {"600 K": 0.00021, "900 K": 0.015}}, "undoped_carriers_of_each_sign_per_cm3": {"600 K": 3500000000000000.0, "900 K": 2.4e+17}, "fermi_level_below_the_valence_band_top_eV": {"300 K": [-0.08, -0.02, 0.07, 0.28], "600 K": [-0.22, -0.1, 0.04, 0.27], "900 K": [-0.38, -0.21, -0.02, 0.25]}, "conductivity_mass_in_electron_masses": {"300 K": [0.94, 0.95, 0.95, 0.97], "600 K": [0.95, 0.95, 0.95, 1.0], "900 K": [0.98, 0.98, 0.99, 1.1]}, "seebeck_mass_in_electron_masses": {"300 K": [0.97, 0.97, 1.0, 1.6], "600 K": [1.2, 1.2, 1.2, 1.5], "900 K": [1.3, 1.3, 1.4, 1.5]}, "highest_power_factor_over_relaxation_time_1e10_W_per_m_K2_s": {"300 K": 8.1, "600 K": 23, "900 K": 38}, "doping_at_that_power_factor_per_cm3": {"300 K": 5e+20, "600 K": 6e+20, "900 K": 7e+20}, "seebeck_coefficient_at_that_power_factor_microvolt_per_K": {"300 K": 70, "600 K": 116, "900 K": 139}, "with_a_coefficient_of_at_least_100_microvolt_per_K": {"highest_power_factor_over_relaxation_time_1e10_W_per_m_K2_s": {"300 K": 5.0}, "doping_at_that_power_factor_per_cm3": {"300 K": 2e+20}, "seebeck_coefficient_at_that_power_factor_microvolt_per_K": {"300 K": 101}}, "gap_of_these_bands_eV": 1.06}, "ground_state": {"method": "r²SCAN+rVV10", "program": "dft", "energy_above_hull_meV_per_atom": 6, "magnetic_order": "none"}, "notes_on_the_results": {"notes": ["The undoped crystal's own electrons and holes change the coefficient by 10 μV/K or more up to 10¹⁸ per cm³ at 900 K, and the second set's often at heavier doping and lower temperature too. Those values hang on the gap, and on giving electrons and holes the same relaxation time. r²SCAN usually makes a gap too narrow. HSE06 gives these bands a gap of 1.43 eV.", "The bands have a gap of 1.06 eV, against a gap of 1.10 eV without spin–orbit coupling.", "Within 0.3 eV of their top, the valence bands have maxima at the zone-boundary point k = (0, 1, 0) (one valley) and at a point near k = (0.32, 0.99, 0) (2 valleys, with one spin, 0.17 eV lower). Here k is in the reciprocal axes of the conventional cell. Valleys with a barrier of under 15 meV between them count as one. Where the coupling parts the spins, a valley that is named for a point may lie beside it.", "The undoped values hang on the gap, and the coefficient above all on the assumption that electrons and holes have the same relaxation time. At 600 and 900 K the two sets disagree even in its sign, so the bands alone don't settle it. At 600 K they hold only for a perfect crystal, since a real one's defects can outnumber so few carriers. At 600 K the coefficient can be tens of μV/K off, since the sums count no state over 18 kT from the Fermi level. At 300 K the gap is too wide for the sums to give them.", "The highest power factor is sought among the dopings of 10¹⁷ to 10²¹ per cm³ that give the coefficient the carriers' own sign, and leave the Fermi level within 0.5 eV of the gap. At 300 K its coefficient is under 100 μV/K in size, so the carriers' own conduction of heat would leave a poor thermoelectric.", "The remaining notes are on the crystal's structure and ground state.", "Another structure of this formula, one from the Materials Project in space group P-6m2, lies 5 meV per atom below the crystal.", "At its size, the gap in r²SCAN+rVV10 is typically 20 to 40% too narrow, by our tests, and can be under half the real one."], "on_the_method": {"known_error": "In our only tests with gaps over 1 eV in r²SCAN, on three oxides and TiCoSb, whose gaps reach 2.2 eV, it fell short of all 14 measured coefficients, typically by a third."}}, "run_times": {"this_property": ["r²SCAN single point, 2 runs (6 atoms): 8 s (80 k-points) and 12 s (360 k-points) on 4 vCPUs (AMD EPYC).", "r²SCAN single point with band energies, 3 runs (6 atoms, 80 k-points): from 9 s (bands at 10 k-points) to 15 s (bands at 100 k-points) on 4 vCPUs (AMD EPYC), summing to 34 s.", "r²SCAN+SOC single point with band energies, 3 runs (6 atoms, 80 k-points): from 13 s (bands at 46 k-points) to 57 s (bands at 224 k-points) on 16 vCPUs (AMD EPYC), summing to 86 s.", "BoltzTraP2, band interpolation and Boltzmann transport (6 atoms, 14 bands, 310 irreducible k-points): 8 s on 4 vCPUs (Intel Xeon).", "BoltzTraP2, band interpolation and search for valleys (6 atoms, 14 bands, 310 irreducible k-points): 4 s on 4 vCPUs (Intel Xeon).", "Together these used 27 vCPU-minutes."]}}